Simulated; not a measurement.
{"formula": "CeOs4B4", "space_group": "P4_2/n", "property": "electric field gradients and quadrupole couplings", "method": {"name": "r²SCAN", "program": "dft", "known_error": "These runs use the DFT code's usual PAW data, as the ground state did."}, "notes": ["The gradients are for atoms at rest. Vzz is the tensor's principal value of largest size. A coupling is the size of eQVzz/h, for the isotope's tabulated quadrupole moment Q (Stone, IAEA, INDC(NDS)-0833, 2021).", "Spin–orbit coupling is left out, which can move the gradients at and beside Ce and Os. In our tests it moved some heavy elements' by next to nothing, and Bi's in Bi₂Se₃ by over half.", "We haven't compared a gradient at Os with measurement, so the known error doesn't cover it.", "The gradients are those of the magnetic state, whose order, uneven filling of the orbitals or slight distortion can give a site a gradient or an asymmetry that the structure's symmetry forbids. Where it makes a site's atoms differ, the largest is given. An NQR line leaves out the hyperfine field of that order, which would split it.", "The remaining notes are on the crystal's structure and ground state.", "r²SCAN leaves the 4f electron of trivalent Ce at the Fermi level, which can make an insulator a metal. A partly filled 4f shell has several states in r²SCAN, and a calculation can end in one that is up to 0.1 eV per atom above the lowest.", "In our tests on intermetallic compounds and pnictides of trivalent Ce, HSE06 closed so narrow a gap in about half, and widened it in most others. So the gap in r²SCAN can be too wide as well as too narrow, and the crystal may be a metal.", "r²SCAN can choose the wrong magnetic order, or give one to a crystal that really has none."], "caution": "The crystal's structure or ground state is in some doubt; see the notes after the results.", "structure": {"origin_choice": 2, "cell": {"a": 7.551, "c": 3.998}, "sites": [["Ce", "2a", 0.25, 0.25, 0.25], ["Os", "8g", 0.1056, 0.6418, 0.1397], ["B", "8g", 0.0313, 0.9131, 0.1392]], "relaxed_in": "r²SCAN", "starting_structure": "a calculated one from the Materials Project"}, "values": {"sites": {"Ce": {"Vzz_1e21_V_per_m2": null}, "Os": {"Vzz_1e21_V_per_m2": 17.8, "asymmetry": 0.7, "Vzz_axis": "at 39° to its shortest bond (to B)", "isotope": "189Os", "quadrupole_coupling_size_MHz": 371, "highest_NQR_line_MHz": 200}, "B": {"Vzz_1e21_V_per_m2": 1.33, "asymmetry": 0.52, "isotope": "11B", "quadrupole_coupling_size_MHz": 1.31, "highest_NQR_line_MHz": 0.683}}}, "ground_state": {"method": "r²SCAN", "program": "dft", "energy_above_hull_meV_per_atom": 0, "magnetic_order": "antiferromagnetic"}, "notes_on_the_results": {"notes": ["In 10²¹ V/m², Vzz comes out as +19.5 (asymmetry 0.00) at Ce. That isn't given as a value, since the f shell may be partly filled, and this calculation can't be relied on for which of its orbitals are filled.", "The remaining notes are on the crystal's structure and ground state.", "DFT often gives a metal weak moments that the real one lacks, so this one's may not be real."]}, "run_times": {"this_property": ["r²SCAN single point with electric field gradients (36 atoms, 256 k-points, spin-polarised): 3.3 min on 16 vCPUs (Intel Xeon).", "r²SCAN single point with electric field gradients on a coarser k-mesh as a check (36 atoms, 108 k-points, spin-polarised): 76 s on 16 vCPUs (Intel Xeon).", "Together these used 73 vCPU-minutes."]}}